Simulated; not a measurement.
{"title": "A matched pair for the selective deposition of HfO₂: HfCl₄, with EtOH as the inhibitor, on Cu(111) and on TiO₂", "precursor": "HfCl₄ [hafnium tetrachloride]", "inhibitor": "EtOH [ethanol]", "co-reactant": "H₂O [water]", "series": ["Selective deposition: HfCl₄ [hafnium tetrachloride], after each inhibitor, on two surfaces. The first is bare Cu(111), and the second is amorphous TiO₂ with 4.1 OH per nm²", "Selective deposition: HfCl₄ [hafnium tetrachloride], after EtOH [ethanol], on two surfaces. The first is bare Cu(111), and the second is each member in turn"], "method": "Plane-wave PAW DFT, on periodic slabs. Learned potentials quenched any glass and proposed the poses and paths, and r²SCAN+rVV10 refined the lowest, so it gives the structures, bond lengths and charges. The other functionals' energies are single points on those structures, with hybrids only where the slab has a gap. A lower pose or path may exist, and only a few sorts of first reaction were searched. On a layer those were up to three sorts at what is left of the surface, and one attack on the inhibitor.", "known_errors": "Such calculations failed our test of whether they predict a measured selectivity. A kinetic rule, which we fixed beforehand, turned their energies into a call of growth on one surface, on the other, or with no selectivity. It was right for 22 of 50 published cases (44%), where always saying “no selectivity” is right for 25. Of the 25 selective cases it got 6 and had 3 backwards, and it called 9 of the other 25 selective. Where all the functionals agreed it was right for 19 of 38. On 24 further cases it got 11, as does that same guess. This tests the slabs, the energies and that rule together, and says nothing of any one energy's accuracy. The simpler comparisons of rates that are given here weren't tested themselves, and neither they nor the methods' agreement should be read as a forecast of whether or where a film grows. Each surface is one small, ideal patch, which is taken to stay as it is. A rate is that of the most reactive site that was found, however scarce, so a face with few such sites can seem as reactive as one with many. Steps, grain boundaries, dirt, later reactions, the precursor's decomposition in the gas and the growth of nuclei are left out, so a ratio of first steps' rates isn't a film's selectivity. This method's transition states missed our check against measurements: r²SCAN+rVV10 put 18 of 19, mostly of small molecules on silicon and metals, lower against the gas than experiments do, and was off by 0.38 eV on average (76% of their mean size, or 3.7 decades in a rate at 250 °C), and rev-vdW-DF2 by 0.30 eV (59%). A second check judged r²SCAN+rVV10's mean errors by pass marks that we fixed beforehand. Its measurements are mostly of small molecules, and its desorptions mostly of weakly bound ones, near 200 K. The 55 free-energy barriers to desorption from metals were 22% off, mostly too high, which passes, but is no better than guessing one value for all (rev-vdW-DF2 was 30% off, mostly too low, and misses). Without Au and Ag r²SCAN+rVV10's error is 32%, which would miss. The 31 on bare oxides and graphite were 18% off, which passes (rev-vdW-DF2 was 29% off, and misses). The 20 prefactors of desorption were 1.5 decades off, mostly too high, which only just passes, but is no better than guessing one value for all. The 16 free-energy barriers to a first reaction on metals were 26% off, mostly too low, which misses (rev-vdW-DF2 was 26% off, mostly too low, and misses). The 14 free-energy barriers to a layer's decomposition on metals were 51% off, mostly too high, which misses, and is no better than guessing one value for all (rev-vdW-DF2 was 50% off, and misses). The worst was four times too high, in a perfect layer that left its fragments no free site, and 3 more layers gave no value. The 10 chances that a precursor reacts at a collision were 4.2 decades off, too high in 8, which misses, and is no better than guessing one value for all (rev-vdW-DF2 was 4.0 decades off, too high in 8, and misses). About half of those references are our estimates from the dose that saturates a face, whereas the calculation is for its best site. The 12 chances that H₂ or CH₄ reacts at a collision with a metal were 1.6 decades off, too high in 12, which passes (rev-vdW-DF2 was 1.0 decades off, too high in 10, and passes). The 43 full layers' densities were 27% off, which misses. On metals the outcome was right for 42 of 43 molecules that react on heating, and 18 of 27 that leave whole, which misses. Another 5 of its slowest cases hadn't ended. No rate was checked for a precursor of Mo, Ru or Hf, on a native oxide, or for any precursor on a layer.", "definitions": "Energies are electronic ones, in eV, with no zero-point term. A binding energy, a top and a reaction energy count from the surface and the molecule apart, and are negative where they lie lower. A reaction's top is its highest saddle, or what stands in for one, and its products may lie higher still. Its barrier is that top above the whole molecule's bound state, as it's given. No barrier was searched between that state and the gas or a path's start, so the desorption barrier is taken as the binding's size. A reaction's values are those of the site where its path was followed, and its product may lie lower at another. A table of the fastest reaction's rates takes each method's own fastest at each temperature. But on a layer each reaction's way in from the gas was followed too, and gives the top where it's the harder step. A layer's loss counts from the intact layer, with any co-reactant apart. It's that of one of the better-held molecules, so a weaker one may go sooner, and the last ones later. A method that has no value for it is given r²SCAN+rVV10's in the fates. Those and the uptakes are a freshly dosed layer's, before any co-reactant. A star marks what is bound to the surface, and ·H a molecule or ligand that has taken up a hydrogen.", "rates": {"about": "Rates are by transition-state theory, from each named method's energies on r²SCAN+rVV10's structures, with a value for each temperature. The spread is the range of the methods' logarithms. rev-vdW-DF2 and optB88-vdW are close kin, so their agreement shows little. Gases are ideal, with their translation, rigid rotation, symmetry number and spin. Calculated vibrations are r²SCAN+rVV10's harmonic ones, of the whole molecule and of the surface's light atoms that it engages. A small imaginary one counts as real, and any under 50 cm⁻¹ is raised to that. Vibrations from the clean face are r²SCAN+rVV10's harmonic ones for the same sort of state without the inhibitor, so they leave out any entropy that crowding takes. Estimated vibrations come from a rule of ours, which turns a gas's rigid motions into soft vibrations and is fitted to calculated ones, so their prefactors are only typical ones. On 919 calculated states, most of them outside that fit, it misses the free energy's thermal part by 12% on average (about 13-fold in a rate at 280 °C), and by far more with bulky ligands, so it's shifted to match a like calculated state where there is one. Every site is taken to cover 0.2 nm², to match the calculated one, to ignore its neighbours and to trap each molecule that strikes it while it's empty. Desorption follows from that by detailed balance. “At once” marks a constant over kT/h, about 10¹³ s⁻¹, where this theory fails and no spread is given. A reaction's rate is how fast an unreacted site is converted for good, if that were its only reaction. A product can fall back until its by-product leaves, or until a further step uses it up, which is assumed to take a second. Only the time that a site spends unreacted is counted, so a rate can exceed that step's. A layer's group that leaves as a molecule counts as lost only once it's in the gas. An H atom that splits off an arriving molecule on a metal is assumed not to return. The rate includes the wait for a molecule, so it can't exceed the collisions, and methods that all reach that limit may still differ on the barrier. Tunnelling, other conformers and a weakly bound molecule's free gliding are left out, so the spread isn't the whole error. These are single steps on an ideal face, and not rates of growth.", "celsius": [150, 250, 350], "pressures_Pa": {"precursor": 10, "inhibitor": 100, "co-reactant": 100}}, "surfaces": {"Cu(111)": {"is": "bare Cu(111)", "work_function_eV": {"r²SCAN+rVV10": 4.93}}, "TiO₂": {"is": "amorphous TiO₂ with 4.1 OH per nm²", "note": "This is one patch of 1.5 nm² of one glass, whose sites differ from each other and from other patches'. It has a hollow about 5 Å deep. In r²SCAN+rVV10 its three water molecules gain 1.35, 1.05 and 0.44 eV in turn, so the last is too weakly bound to stay even in moist air, and the second would probably desorb in a hot, dry reactor.", "slab's_band_edges_from_the_vacuum_eV": {"r²SCAN+rVV10": {"highest_filled": -7.82, "lowest_empty": -4.6}, "HSE06-D3(BJ)": {"highest_filled": -8.55, "lowest_empty": -4.15}}}}, "precursor_on_the_clean_surfaces": {"Cu(111)": {"cell": "0.88 nm², 64 atoms before the gas, 4×4 k-points and 510 eV", "whole_molecule": {"held_by": "4 bonds between its Hf and the face's Cu and 3 bonds between its Cl and the face's Cu", "shortest_distances_Å": {"its Hf to the face's Cu": 2.51, "its Cl to the face's Cu": 2.43}, "its_most_stretched_bond": "Hf–Cl, by 8%", "bader_charge_of_the_bound_molecule_e": -0.3, "binding_energy_eV": {"r²SCAN+rVV10": -1.24, "rev-vdW-DF2": -0.72}, "vibrations": "calculated", "desorption": {"log10_prefactor_per_second_at_250_C": 16.5, "log10_rate_constant_per_second": {"r²SCAN+rVV10": [3.0, 5.6, 7.4], "rev-vdW-DF2": [9.2, 10.6, 11.6], "optB88-vdW": [8.5, 10.1, 11.1], "spread": [6.2, 5.0, 4.2]}}}, "fastest_reaction_by_r²SCAN+rVV10_at_250_C": {"equation": "HfCl₄ → HfCl₃* + Cl*", "doubts": ["Some of these results are doubtful; see the notes after them."], "sort": "scission of its Hf–Cl bond", "lengths_at_its_top_Å": {"Hf–Cl, parting": 2.95}, "bader_charge_of_the_gas's_atoms_at_its_end_e": -0.21, "reaction_energy_eV": {"r²SCAN+rVV10": -1.19, "rev-vdW-DF2": -0.71, "optB88-vdW": -0.77, "spread": "0.48 eV (40%)"}, "vibrations": "calculated", "log10_prefactor_per_second_at_250_C": 12.8, "notes_on_the_results": {"doubts": ["By r²SCAN+rVV10 at 250 °C its product mostly falls back, so its rate rests on the assumed further step, and would be higher if that is quicker, as when its parts move apart on the metal or one of them desorbs."]}}}, "TiO₂": {"whole_molecule": {"held_by": "2 bonds between its Hf and the face's O and 1 bond between its Cl and the face's Ti", "shortest_distances_Å": {"its Hf to the face's O": 2.14, "its Cl to the face's Ti": 2.54}, "its_most_stretched_bond": "Hf–Cl, by 15%", "bader_charge_of_the_bound_molecule_e": -0.06, "binding_energy_eV": {"r²SCAN+rVV10": -2.11, "rev-vdW-DF2": -1.74, "optB88-vdW": -1.96, "HSE06-D3(BJ)": -2.34, "ωB97M-V": -2.22, "spread": "0.60 eV (28%)"}, "vibrations": "calculated", "desorption": {"log10_prefactor_per_second_at_250_C": 17.7, "log10_rate_constant_per_second": {"r²SCAN+rVV10": [-6.1, -1.5, 1.5], "rev-vdW-DF2": [-1.6, 2.1, 4.6], "optB88-vdW": [-4.2, 0.0, 2.8], "HSE06-D3(BJ)": [-8.8, -3.7, -0.3], "ωB97M-V": [-7.3, -2.5, 0.7], "spread": [7.2, 5.8, 4.9]}}}, "fastest_reaction_by_r²SCAN+rVV10_at_250_C": {"equation": "O–H* + HfCl₄ → O–HfCl₃* + HCl", "sort": "exchange of its Cl with the face's O–H", "lengths_at_its_top_Å": {"O–H, parting": 1.42, "H–Cl, forming": 1.43, "Hf–O, forming": 2.1}, "reaction_energy_with_the_by_product_in_the_gas_eV": {"r²SCAN+rVV10": -1.1, "rev-vdW-DF2": -0.93, "optB88-vdW": -1.07, "HSE06-D3(BJ)": -1.35, "ωB97M-V": -1.19, "spread": "0.42 eV (38%)"}, "desorption_barrier_of_the_by_product_eV": {"r²SCAN+rVV10": 0.54, "rev-vdW-DF2": 0.43, "optB88-vdW": 0.53, "HSE06-D3(BJ)": 0.5, "ωB97M-V": 0.54, "spread": "0.11 eV (20%)"}, "vibrations": "calculated and estimated", "log10_prefactor_per_second_at_250_C": 13.0}, "other_reactions": [{"equation": "HfCl₄ → HfCl₃* + Cl*", "r²SCAN+rVV10": {"reaction_energy_eV": -1.79}, "notes_on_the_results": {"doubts": ["At 250 °C its product mostly falls back."]}}]}}, "inhibitor_on_the_clean_surfaces": {"Cu(111)": {"cell": "0.88 nm², 64 atoms before the gas, 4×4 k-points and 540 eV", "whole_molecule": {"held_by": "1 bond between its O and the face's Cu", "shortest_distances_Å": {"its O to the face's Cu": 2.19}, "bader_charge_of_the_bound_molecule_e": 0.0, "binding_energy_eV": {"r²SCAN+rVV10": -0.65, "rev-vdW-DF2": -0.46, "optB88-vdW": -0.53, "spread": "0.19 eV (29%)"}, "vibrations": "calculated", "desorption": {"log10_prefactor_per_second_at_250_C": 15.9, "log10_rate_constant_per_second": {"r²SCAN+rVV10": [9.3, 10.6, 11.4], "rev-vdW-DF2": [11.5, 12.3, 12.9], "optB88-vdW": [10.6, 11.7, 12.3], "spread": [2.2, 1.5]}}}, "fastest_reaction_by_r²SCAN+rVV10_at_250_C": {"equation": "EtOH → OEt* + H*, by O–H scission", "doubts": ["Some of these results are doubtful; see the notes after them."], "sort": "scission of its O–H bond", "lengths_at_its_top_Å": {"O–H, parting": 1.39}, "bader_charge_of_the_gas's_atoms_at_its_end_e": -0.89, "reaction_energy_eV": {"r²SCAN+rVV10": -0.92, "rev-vdW-DF2": -0.46, "optB88-vdW": -0.5, "spread": "0.46 eV (50%)"}, "vibrations": "calculated", "log10_prefactor_per_second_at_250_C": 12.9, "notes_on_the_results": {"doubts": ["By r²SCAN+rVV10 at 250 °C its H could return within a second, so its rate holds only if that H is carried off.", "Its reaction energy is that of a lower form of the product, to which no way was calculated."]}}, "other_reactions": [{"equation": "EtOH → C₂H₅O* + H*, by C–H scission", "doubts": ["Some of these results are doubtful; see the notes after them."], "r²SCAN+rVV10": {"reaction_energy_eV": 0.14}, "notes_on_the_results": {"doubts": ["Its reaction energy is that of a lower form of the product, to which no way was calculated."]}}]}, "TiO₂": {"whole_molecule": {"held_by": "1 bond between its O and the face's Ti and 1 hydrogen bond between its H and the face's O", "shortest_distances_Å": {"its O to the face's Ti": 2.09, "its H to the face's O": 1.6}, "its_most_stretched_bond": "O–H, by 4%", "bader_charge_of_the_bound_molecule_e": 0.07, "binding_energy_eV": {"r²SCAN+rVV10": -1.24, "rev-vdW-DF2": -1.07, "optB88-vdW": -1.16, "HSE06-D3(BJ)": -1.18, "ωB97M-V": -1.2, "spread": "0.17 eV (14%)"}, "vibrations": "calculated", "desorption": {"log10_prefactor_per_second_at_250_C": 17.7, "log10_rate_constant_per_second": {"r²SCAN+rVV10": [4.1, 6.7, 8.5], "rev-vdW-DF2": [6.2, 8.4, 9.9], "optB88-vdW": [5.1, 7.5, 9.2], "HSE06-D3(BJ)": [4.9, 7.4, 9.0], "ωB97M-V": [4.7, 7.2, 8.8], "spread": [2.1, 1.4]}}}, "fastest_reaction_by_r²SCAN+rVV10_at_250_C": {"equation": "OH* + EtOH → OEt* + H₂O", "doubts": ["Some of these results are doubtful; see the notes after them."], "sort": "condensation of its O–H with the face's O–H group", "lengths_at_its_top_Å": {"O–H, parting": 4.64, "H–O, forming": 0.97, "Ti–O, forming": 1.77}, "desorption_barrier_of_the_by_product_eV": {"rev-vdW-DF2": 0.64, "optB88-vdW": 0.7, "HSE06-D3(BJ)": 0.68, "ωB97M-V": 0.74}, "vibrations": "calculated", "log10_prefactor_per_second_at_250_C": 14.0, "notes_on_the_results": {"doubts": ["Another proposed path, which might be lower, came to nothing in DFT.", "Its saddle is very loose, or another motion's."]}}, "other_reactions": [{"equation": "EtOH → OEt* + H*, by O–H scission", "doubts": ["Some of these results are doubtful; see the notes after them."], "r²SCAN+rVV10": {"reaction_energy_eV": -0.66}, "notes_on_the_results": {"doubts": ["At 250 °C its product mostly falls back.", "Its saddle is very loose, or another motion's."]}}]}}, "inhibitor_layers": {"Cu(111)": {"form": "a layer of C₂H₅O from EtOH, held by O–Cu bonds (EtOH → C₂H₅O* + ½ H₂)", "molecules_in_the_cell": 7, "molecules_per_nm2": 4.7, "height_Å": 4.3, "bonds_to_the_face": {"O–Cu": {"for_each_molecule": 3.0, "mean_Å": 2.03}}, "share_of_the_face_hidden_from_above": 0.85, "widest_opening_from_above_Å": 1.5, "widest_opening_with_one_missing_Å": 2.9, "energy_of_adding_the_first_eV": {"r²SCAN+rVV10": -0.61, "rev-vdW-DF2": -0.32, "optB88-vdW": -0.41, "spread": "0.29 eV (48%)"}, "loss_by_heat": {"equation": "C₂H₅O* → C₂H₄O + H*", "reaction_energy_with_the_by_product_in_the_gas_eV": {"r²SCAN+rVV10": 1.18, "rev-vdW-DF2": 0.93, "optB88-vdW": 1.08, "spread": "0.25 eV (21%)"}, "vibrations": "calculated", "log10_rate_per_molecule_per_second": {"r²SCAN+rVV10": [2.8, 4.9, 6.3], "rev-vdW-DF2": [3.7, 5.6, 6.9], "optB88-vdW": [3.3, 5.3, 6.6], "spread": [0.9, 0.7, 0.6]}}, "loss_by_H₂O": {"equation": "C₂H₅O* + H₂O → EtOH + OH*", "doubts": ["Some of these results are doubtful; see the notes after them."], "reaction_energy_with_the_by_product_in_the_gas_eV": {"r²SCAN+rVV10": 0.48, "rev-vdW-DF2": 0.4, "optB88-vdW": 0.47, "spread": "0.08 eV (17%)"}, "vibrations": "calculated", "log10_rate_per_molecule_per_second": {"r²SCAN+rVV10": [1.3, 2.4, 2.9], "rev-vdW-DF2": [2.3, 3.0, 3.1], "optB88-vdW": [1.5, 2.5, 3.1], "spread": [1.0, 0.6, 0.2]}, "notes_on_the_results": {"doubts": ["This is of H₂O's binding. The face has rearranged under the bound molecule, in that 2 of its Cu–O bonds parted. The binding includes that, and no barrier to it was searched for."]}}}, "TiO₂": {"form": "a layer of C₂H₅O from EtOH, held by O–Ti bonds, in place of some of the face's OH (EtOH + OH* → C₂H₅O* + H₂O)", "doubts": ["Some of these results are doubtful; see the notes after them."], "molecules_in_the_cell": 6, "molecules_per_nm2": 4.1, "bonds_to_the_face": {"O–Ti": {"for_each_molecule": 1.5, "mean_Å": 1.95}}, "share_of_the_face_hidden_from_above": 0.69, "widest_opening_from_above_Å": 3.2, "widest_opening_with_one_missing_Å": 3.3, "energy_of_adding_the_first_eV": {"r²SCAN+rVV10": -0.41, "rev-vdW-DF2": -0.41, "optB88-vdW": -0.5, "HSE06-D3(BJ)": -0.46, "ωB97M-V": -0.4, "spread": "0.10 eV (24%)"}, "loss_by_heat": {"equation": "C₂H₅O* → C₂H₄ + O* + H*", "doubts": ["Some of these results are doubtful; see the notes after them."], "reaction_energy_with_the_by_product_in_the_gas_eV": {"r²SCAN+rVV10": 0.77, "rev-vdW-DF2": 0.7, "optB88-vdW": 0.8, "HSE06-D3(BJ)": 0.86, "ωB97M-V": 0.7, "spread": "0.16 eV (21%)"}, "vibrations": "calculated", "log10_rate_per_molecule_per_second": {"r²SCAN+rVV10": [-5.1, -1.8, 0.5], "rev-vdW-DF2": [-4.9, -1.6, 0.6], "optB88-vdW": [-5.8, -2.3, 0.0], "HSE06-D3(BJ)": [-5.2, -1.9, 0.4], "ωB97M-V": [-7.0, -3.3, -0.8], "spread": [2.1, 1.4]}, "notes_on_the_results": {"doubts": ["The layer is crowded, in that its weakest molecule gains 0.5 eV less than a lone one in r²SCAN+rVV10. Any one molecule's loss can relieve that, so a fast loss may only thin the layer."]}}, "loss_by_H₂O": {"equation": "C₂H₅O* + H₂O → EtOH + OH*", "doubts": ["Some of these results are doubtful; see the notes after them."], "reaction_energy_with_the_by_product_in_the_gas_eV": {"r²SCAN+rVV10": 0.34, "rev-vdW-DF2": 0.36, "optB88-vdW": 0.48, "HSE06-D3(BJ)": 0.32, "ωB97M-V": 0.36, "spread": "0.16 eV (47%)"}, "vibrations": "calculated", "log10_rate_per_molecule_per_second": {"r²SCAN+rVV10": [2.3, 2.4, 2.3], "rev-vdW-DF2": [0.9, 1.0, 1.1], "optB88-vdW": [0.7, 1.2, 1.3], "HSE06-D3(BJ)": [1.3, 1.3, 1.4], "ωB97M-V": [1.2, 1.3, 1.3], "spread": [1.6, 1.4, 1.2]}, "notes_on_the_results": {"doubts": ["The layer is crowded, in that its weakest molecule gains 0.5 eV less than a lone one in r²SCAN+rVV10. Any one molecule's loss can relieve that, so a fast loss may only thin the layer."]}}, "notes_on_the_results": {"doubts": ["Its first molecule's energy is -0.41 eV in r²SCAN+rVV10, where the separate calculation of its reactions on the clean face gave +0.13, at another site or in another pose or cell."]}}}, "precursor_on_a_full_layer": {"Cu(111)": {"note": "These take the layer as given, though r²SCAN+rVV10 doesn't show it to stay at 150 or 250 or 350 °C.", "cell": "1.48 nm², with 164 atoms in the slab and its layer, 2×2 k-points and a cutoff of 540 eV", "whole_molecule": {"held_by": "no bond or hydrogen bond, going by distances", "shortest_distances_Å": {"its Hf to an inhibitor's H": 3.22}, "height_of_its_Hf_above_the_undisturbed_layer's_highest_heavy_atom_Å": 3.3, "bader_charge_of_the_bound_molecule_e": 0.0, "binding_energy_eV": {"r²SCAN+rVV10": -0.37, "rev-vdW-DF2": -0.31, "optB88-vdW": -0.48, "spread": "0.17 eV (46%)"}, "vibrations": "estimated", "desorption": {"log10_rate_constant_per_second": {"r²SCAN+rVV10": ["at once", "at once", "at once"], "rev-vdW-DF2": ["at once", "at once", "at once"], "optB88-vdW": [12.1, 12.9, "at once"]}}}}, "TiO₂": {"note": "These take the layer as given, though r²SCAN+rVV10 doesn't show it to stay at 350 °C.", "doubts": ["Some of these results are doubtful; see the notes after them."], "not_searched": ["The layer leaves no site for exchange of its Cl with the face's O–H.", "The clean face's reaction HfCl₄ → HfCl₃* + Cl* wasn't searched here."], "whole_molecule": {"held_by": "bonding of its Hf to an inhibitor's O, bonding of its Hf to the face's O and bonding of its Cl to the face's Ti", "shortest_distances_Å": {"its Cl to the face's Ti": 2.73, "its Hf to the face's O": 2.19, "its Hf to an inhibitor's O": 2.11}, "height_of_its_Hf_above_the_undisturbed_layer's_highest_heavy_atom_Å": -0.6, "bader_charge_of_the_bound_molecule_e": -0.13, "binding_energy_eV": {"r²SCAN+rVV10": -1.9, "rev-vdW-DF2": -1.52, "optB88-vdW": -1.8, "HSE06-D3(BJ)": -1.94, "ωB97M-V": -2.01, "spread": "0.49 eV (26%)"}, "vibrations": "estimated", "desorption": {"log10_prefactor_per_second_at_250_C": 18.5, "log10_rate_constant_per_second": {"r²SCAN+rVV10": [-3.3, 0.9, 3.7], "rev-vdW-DF2": [1.2, 4.6, 6.8], "optB88-vdW": [-2.1, 1.8, 4.5], "HSE06-D3(BJ)": [-3.7, 0.5], "ωB97M-V": [-4.6, -0.1, 2.9]}}}, "fastest_reaction_by_r²SCAN+rVV10_at_250_C": {"equation": "[C₂H₅O]* + HfCl₄ → Cl* + [C₂H₅O]HfCl₃, where the inhibitor's group is in square brackets", "doubts": ["Its way in between the inhibitors wasn't followed all the way from the gas, and may have a higher point.", "Some of these results are doubtful; see the notes after them."], "sort": "an attack at the O that anchors the inhibitor, with a ligand going to the face's Ti", "reaction_energy_with_the_by_product_in_the_gas_eV": {"r²SCAN+rVV10": -0.07, "rev-vdW-DF2": -0.08, "optB88-vdW": -0.02, "HSE06-D3(BJ)": -0.08, "ωB97M-V": -0.06, "spread": "0.06 eV"}, "vibrations": "estimated", "notes_on_the_results": {"doubts": ["Its energy rises all the way to its products, with no transition state.", "Other bonds changed too, or an inhibitor was pushed up, and the energies include that."]}}, "notes_on_the_results": {"doubts": ["Other bonds changed too, or an inhibitor was pushed up, and the energies include that."]}}}, "precursor_on_a_layer_with_one_molecule_missing": {"Cu(111)": {"note": "These take the layer as given, though r²SCAN+rVV10 doesn't show it to stay at 150 or 250 or 350 °C.", "cell": "1.48 nm², with 156 atoms in the slab and its layer, 2×2 k-points and a cutoff of 540 eV", "doubts": ["Some of these results are doubtful; see the notes after them."], "not_searched": ["No further reaction was searched, since in the learned potential the precursor reacts freely with the face itself."], "whole_molecule": {"held_by": "bonding of its Hf to an inhibitor's O, bonding of its Hf to the face's Cu and bonding of its Cl to the face's Cu", "shortest_distances_Å": {"its Cl to the face's Cu": 2.37, "its Hf to the face's Cu": 2.85, "its Hf to an inhibitor's O": 1.89}, "height_of_its_Hf_above_the_undisturbed_layer's_highest_heavy_atom_Å": -0.5, "bader_charge_of_the_bound_molecule_e": -0.17, "binding_energy_eV": {"r²SCAN+rVV10": -2.54, "rev-vdW-DF2": -2.11, "optB88-vdW": -2.31, "spread": "0.43 eV (17%)"}, "vibrations": "estimated", "desorption": {"log10_prefactor_per_second_at_250_C": 16.8, "log10_rate_constant_per_second": {"r²SCAN+rVV10": [-12.6, -7.0, -3.2], "rev-vdW-DF2": [-7.6, -2.9, 0.3], "optB88-vdW": [-9.9, -4.8, -1.3], "spread": [5.0, 4.1, 3.5]}}}, "fastest_reaction_by_r²SCAN+rVV10_at_250_C": {"equation": "HfCl₄ → HfCl₃* + Cl*", "doubts": ["Some of these results are doubtful; see the notes after them."], "sort": "scission of its Hf–Cl bond", "lengths_at_its_top_Å": {"Hf–Cl, parting": 3.41}, "reaction_energy_eV": {"r²SCAN+rVV10": -2.28, "rev-vdW-DF2": -1.78, "optB88-vdW": -1.95, "spread": "0.50 eV (22%)"}, "vibrations": "from the clean face and estimated", "log10_prefactor_per_second_at_250_C": 13.1, "notes_on_the_results": {"doubts": ["By r²SCAN+rVV10 at 250 °C its product mostly falls back, so its rate rests on the assumed further step, and would be higher if that is quicker, as when its parts move apart on the metal or one of them desorbs.", "The search moved inhibitors by up to 1.6 Å across the face, and the energies include that. No barrier to those moves was calculated, so the layer may block more than this shows."]}}, "notes_on_the_results": {"doubts": ["The search moved inhibitors by up to 1.5 Å across the face, and the energies include that. No barrier to those moves was calculated, so the layer may block more than this shows.", "Other bonds changed too, or an inhibitor was pushed up, and the energies include that."]}}, "TiO₂": {"note": "These take the layer as given, though r²SCAN+rVV10 doesn't show it to stay at 350 °C.", "doubts": ["Some of these results are doubtful; see the notes after them."], "not_searched": ["The clean face's reaction HfCl₄ → HfCl₃* + Cl* wasn't searched here."], "whole_molecule": {"held_by": "bonding of its Hf to an inhibitor's O, bonding of its Hf to the face's O and bonding of its Cl to the face's Ti", "shortest_distances_Å": {"its Cl to the face's Ti": 2.63, "its Hf to the face's O": 2.15, "its Hf to an inhibitor's O": 2.12}, "height_of_its_Hf_above_the_undisturbed_layer's_highest_heavy_atom_Å": -0.4, "bader_charge_of_the_bound_molecule_e": -0.12, "binding_energy_eV": {"r²SCAN+rVV10": -2.1, "rev-vdW-DF2": -1.73, "optB88-vdW": -1.98, "HSE06-D3(BJ)": -2.14, "ωB97M-V": -2.21, "spread": "0.48 eV (23%)"}, "vibrations": "estimated", "desorption": {"log10_prefactor_per_second_at_250_C": 17.8, "log10_rate_constant_per_second": {"r²SCAN+rVV10": [-7.1, -2.3, 0.9], "rev-vdW-DF2": [-2.7, 1.2, 3.9], "optB88-vdW": [-5.8, -1.2, 1.8], "HSE06-D3(BJ)": [-7.6, -2.7, 0.6], "ωB97M-V": [-8.4, 0.0]}}}, "other_reactions": [{"doubts": ["Its way in between the inhibitors wasn't followed all the way from the gas, and may have a higher point.", "Some of these results are doubtful; see the notes after them."], "r²SCAN+rVV10": {"reaction_energy_with_the_by_product_in_the_gas_eV": -0.09}, "notes_on_the_results": {"doubts": ["It rises to its products, with no saddle.", "Other bonds changed too, or an inhibitor was pushed up, and the energies include that."]}}], "notes_on_the_results": {"doubts": ["Other bonds changed too, or an inhibitor was pushed up, and the energies include that."]}}}, "comparison": {"about": "These are calculated steps on ideal slabs, and no forecast of whether or where a film grows, even where the methods agree. A rule that we built on such steps called 22 of 50 published cases of selective deposition rightly (44%), where always saying “no selectivity” gets 25. What follows comes from the same states as the rates above. The precursor's uptake is how often an empty site gains it for at least a second. Where the bound molecule stays that long, every collision is assumed to count, less any that a calculated saddle before that state turns back. Otherwise it's the collisions times the chance of its likeliest reaction that leaves its central atom there. It has a range where a product can fall back or carry that atom off, or where the whole molecule, if it ignored its neighbours, would fill most sites but leaves within a second, as the further step that uses that state up takes a second or no time. Where r²SCAN+rVV10 has a by-product leave within that second, its calculated exit is the further step, and gives no range. By our own criterion the inhibitor stays where a lone molecule takes the layer's form within 100 s at 100 Pa, and then can't return to the gas within a second. A form that loses an H to a metal, or an acidic one to a bare metallic nitride's N or a metal's adsorbed O (whose hop to the metal is assumed), stays instead unless it's over 0.2 eV uphill in free energy, with that H adsorbed or gone as H₂ at 0.1 Pa, and always where we lack the H's energy. The layer is then taken to be complete, unless heat removes one of its molecules, or takes one over the top of a scission on a metal (other than a β hydrogen's), within a second, which may only thin it, and the precursor then has no rate. Nor has it where a form that wouldn't last crosses such a top, or loses one of two fragments other than H, sooner than it returns to the gas. Otherwise, where no form stays the surface is taken to be clean, though a few molecules may still break there, and where only another form does, whose layer wasn't calculated, the precursor has no rate. A layer is full by our own cut-off on what a further molecule gains, and a missing molecule's site is as it was before the inhibitor came. Further bonds, cross-links and reactions of a molecule's leftover ligands are left out, and only a few sorts of loss were searched. A form that has given off a by-product is assumed not to return, though on a hydroxylated oxide it might, by taking a neighbouring OH's proton.", "the_inhibitor's_fate": {"Cu(111)": {"r²SCAN+rVV10": ["reacts too slowly to stay", "thins or decomposes", "thins or decomposes"], "rev-vdW-DF2": ["reacts too slowly to stay", "doesn't stay", "doesn't stay"], "optB88-vdW": ["reacts too slowly to stay", "reacts too slowly to stay", "doesn't stay"]}, "TiO₂": {"r²SCAN+rVV10": ["stays", "stays", "thins or decomposes"], "rev-vdW-DF2": ["stays", "stays", "thins or decomposes"], "optB88-vdW": ["stays", "stays", "thins or decomposes"], "HSE06-D3(BJ)": ["stays", "stays", "thins or decomposes"], "ωB97M-V": ["stays", "stays", "stays"]}}, "log10_of_the_precursor's_uptake_on_Cu(111)_over_that_on_TiO₂": {"without the inhibitor": {"r²SCAN+rVV10": ["-3.0 to 0.0", "-5.5 to 0.0", "-7.2 to 0.0"], "rev-vdW-DF2": ["-8.8 to 0.0", "-10.2 to 0.0", "-11.1 to -0.1"], "optB88-vdW": ["-8.1 to 0.0", "-9.6 to 0.0", "-10.6 to 0.0"], "spread": [5.8, 4.7, 3.9]}}, "at_250_C": {"the inhibitor": "By r²SCAN+rVV10, on Cu(111) the inhibitor thins or decomposes, and on TiO₂ it stays. On Cu(111) the layer's form lasts only if the H that it loses is carried off. On Cu(111) heat removes a better-held molecule of the layer in about 10^-5 s (C₂H₅O* → C₂H₄O + H*, +1.2 eV). What that leaves can differ from the calculated gap. On Cu(111) H₂O removes a better-held molecule of the layer in about 10^-2 s (C₂H₅O* + H₂O → EtOH + OH*, +0.5 eV). What that leaves can differ from the calculated gap. On TiO₂ heat removes a better-held molecule of the layer in about 10^2 s (C₂H₅O* → C₂H₄ + O* + H*, +0.8 eV), which may only thin it, as it's crowded. What that leaves can differ from the calculated gap. On TiO₂ H₂O removes a better-held molecule of the layer in about 10^-2 s (C₂H₅O* + H₂O → EtOH + OH*, +0.3 eV). What that leaves can differ from the calculated gap. By rev-vdW-DF2, on Cu(111) it doesn't stay. By optB88-vdW, on Cu(111) it reacts too slowly to stay.", "without the inhibitor": "By r²SCAN+rVV10, on Cu(111) the precursor is taken up by reacting (HfCl₄ → HfCl₃* + Cl*), at about 10^-1 s⁻¹, or at about 10^4 s⁻¹ if that product, which can fall back, is used up at once. On TiO₂ the precursor binds by 2.1 eV and stays, and is assumed to be taken up at every collision, which is an upper limit, as any barrier on its way in is left out. Its calculated uptake is left undecided between the two by all 3 methods."}}, "run_times": {"about": "Measured hours of all the calculations that this pair draws on, most of which other records share. A card is a GPU.", "programs": ["dft", "dft", "PET-MAD-S 1.6.0", "dft-python", "simple-dftd3 1.7"], "r²SCAN+rVV10": {"core_hours": 1117.64}, "rev-vdW-DF2": {"core_hours": 198.54}, "optB88-vdW": {"core_hours": 198.45}, "HSE06-D3(BJ)": {"core_hours": 79.63, "card_hours": 0.14}, "ωB97M-V": {"core_hours": 242.47, "card_hours": 0.34}, "searches, and other runs": {"core_hours": 916.95, "card_hours": 0.31}}}